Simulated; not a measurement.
{"formula": "ZnIn2SnAs4", "space_group": "I-42m", "property": "electronic permittivity and Born charges", "method": {"name": "HSE06 perturbation theory, with the ions held, on the structure from r²SCAN+rVV10", "program": "dft", "known_error": "In our tests of HSE06 on 19 crystals without moments, the electronic permittivity was typically 2% from the measured one, and at worst 35% too low."}, "notes": ["The structure's stability wasn't tested in HSE06.", "The remaining notes are on the crystal's structure and ground state.", "The ground state's two gaps alone don't show whether spin–orbit coupling has inverted the bands.", "With spin–orbit coupling a gap in r²SCAN+rVV10 is usually too narrow, unless the bands are inverted, so it needn't be nearer the real one than the gap without."], "caution": "Some of these results are doubtful; see the notes after them.", "structure": {"cell": {"a": 5.958, "c": 11.958}, "sites": [["Zn", "2a", 0, 0, 0], ["In", "4d", 0, 0.5, 0.25], ["Sn", "2b", 0, 0, 0.5], ["As", "8i", 0.2389, 0.2389, 0.1193]], "relaxed_in": "r²SCAN+rVV10", "starting_structure": "a calculated one from the Materials Project"}, "values": {"electronic_permittivity": null, "refractive_index": null, "principal_refractive_indices": null, "birefringence": null, "reflectance_below_the_gap": null, "electronic_polarisability_Å3_per_formula_unit": null, "electronic_permittivity_tensor": null, "born_charges_e": null}, "ground_state": {"method": "r²SCAN+rVV10", "program": "dft", "energy_above_hull_meV_per_atom": 6, "magnetic_order": "none"}, "notes_on_the_results": {"notes": ["The numbers that follow are only as calculated, and are too unsure to count as results. The response to a field didn't converge with the k-points of our usual mesh, and no finer one was run.", "Electronic permittivity ε∞, with the ions held: 10.98 in the plane of a and b and 11.14 along c, with a mean of 11.04. Well below the gap and above the vibrations, the mean gives a refractive index of 3.322, and the birefringence is 0.024, with the higher index for a field along c.", "Born charges in e, as means over directions: Zn +2.03, In +2.53, Sn +2.32, As −2.36.", "Where the gap without exact exchange is narrow or closed, as it is here, HSE06's electronic permittivity can be far off.", "Spin–orbit coupling may invert the bands, and these values, which leave it out, could then be far off.", "The remaining notes are on the crystal's structure and ground state.", "In r²SCAN+rVV10, a gap as narrow as this crystal's is often half the real one, or less."]}, "run_times": {"this_property": ["HSE06 single point (8 atoms, 36 k-points): 1.8 min on 16 vCPUs (Intel Xeon).", "HSE06 DFPT permittivity and Born charges with their ground state (8 atoms, 36 k-points): 9.7 min on 16 vCPUs (AMD EPYC).", "Together these used 3.1 vCPU-hours."]}}